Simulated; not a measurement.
{"formula": "Sc5CoRu4", "space_group": "P4/mmm", "property": "electric field gradients and quadrupole couplings", "method": {"name": "r²SCAN", "program": "dft", "known_error": "In our tests on 74 crystals, none a known magnet or with a U, 83 quadrupole couplings lay typically 10% from the measured ones, but small ones can be far off, and in four salts with nearly degenerate d orbitals Fe's Mössbauer splittings were mostly 1.6 to 3 times too large."}, "notes": ["The gradients are for atoms at rest. Vzz is the tensor's principal value of largest size. A coupling is the size of eQVzz/h, for the isotope's tabulated quadrupole moment Q (Stone, IAEA, INDC(NDS)-0833, 2021). A site's number counts its element's sites in the structure's order.", "The gradients are those of the magnetic state, whose order, uneven filling of the orbitals or slight distortion can give a site a gradient or an asymmetry that the structure's symmetry forbids. Where it makes a site's atoms differ, the largest is given. An NQR line leaves out the hyperfine field of that order, which would split it.", "The remaining notes are on the crystal's structure and ground state.", "r²SCAN puts the magnetic metals Cr, Fe and Co too low in energy beside many of their compounds, so one that has been made can seem unstable, most of all where that element is among its competing phases.", "r²SCAN can give a metal moments that are too large, or that the real one lacks, and can choose the wrong order."], "caution": "Some of these results are doubtful; see the notes after them.", "structure": {"cell": {"a": 3.192, "c": 15.848}, "sites": [["Sc", "1a", 0, 0, 0], ["Sc", "2g", 0, 0, 0.2013], ["Sc", "2g", 0, 0, 0.4017], ["Co", "1d", 0.5, 0.5, 0.5], ["Ru", "2h", 0.5, 0.5, 0.101], ["Ru", "2h", 0.5, 0.5, 0.3037]], "relaxed_in": "r²SCAN", "starting_structure": "a calculated one from the Alexandria database"}, "values": {"sites": {"Sc1": {"Vzz_1e21_V_per_m2": -0.07, "asymmetry": 0.0, "Vzz_axis": "along c", "isotope": "45Sc", "quadrupole_coupling_size_MHz": 0.356, "highest_NQR_line_MHz": 0.076}, "Sc2": {"Vzz_1e21_V_per_m2": -0.15, "asymmetry": 0.0, "Vzz_axis": "along c", "isotope": "45Sc", "quadrupole_coupling_size_MHz": 0.791, "highest_NQR_line_MHz": 0.169}, "Sc3": {"Vzz_1e21_V_per_m2": 0.81, "asymmetry": 0.0, "Vzz_axis": "along c", "isotope": "45Sc", "quadrupole_coupling_size_MHz": 4.32, "highest_NQR_line_MHz": 0.927}, "Co": {"Vzz_1e21_V_per_m2": -0.35, "asymmetry": 0.0, "isotope": "59Co", "quadrupole_coupling_size_MHz": 3.58, "highest_NQR_line_MHz": 0.766}, "Ru1": {"Vzz_1e21_V_per_m2": null}, "Ru2": {"Vzz_1e21_V_per_m2": null}}}, "ground_state": {"method": "r²SCAN", "program": "dft", "energy_above_hull_meV_per_atom": 7, "magnetic_order": "ferromagnetic"}, "notes_on_the_results": {"notes": ["In 10²¹ V/m², Vzz comes out as +0.34 (asymmetry 0.00) at Ru1 and +0.63 (asymmetry 0.00) at Ru2. That isn't given as a value, since it changes much with the k-points.", "At Sc2, a coarser mesh of k-points changes the gradient by 17%.", "At Co, a coarser mesh of k-points may change the gradient by up to a quarter, or by 0.04 × 10²¹ V/m² where it is small."]}, "run_times": {"this_property": ["r²SCAN single point with electric field gradients, 2 runs (10 atoms, spin-polarised): 44 s (1,176 k-points) and 62 s (2,592 k-points) on 16 vCPUs (AMD EPYC)."]}}